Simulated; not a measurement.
{"film": "amorphous In–Ga–Zn oxide (In:Ga:Zn = 10:1:1)", "defect": "one H in an oxygen vacancy", "method": "Plane-wave PAW DFT in VASP 6.6.1, with the potentials In_d, Ga_d_GW, Zn, O and H, at 450 eV, in a periodic amorphous cell of about 72 metal atoms, made self-consistent at the one k-point (¼, ¼, ¼). Each run begins with a rough one in PBEsol, which in a charged cell gives a BRMIX warning, as it starts from neutral atoms. Every run is a single point at a structure that r²SCAN relaxed in our DFT code, in a cell that a learned potential had quenched. A defect's structure is a minimum from a search about one site. It needn't be the lowest there, nor its charge the stable one. The cell has one defect for about 100 O, and a uniform background cancels any charge. Its O are matched to the perfect film's by the least movement, which also names any vacant site, and a distance from the defect is from the nearest of that site and its H. r²SCAN and LAK are meta-GGAs, and HSE06 is a screened hybrid. A quadrupole coupling, as NMR sees it, is C_Q = eQV_zz/h, where V_zz is the largest principal value in size of the electric field gradient at the nucleus, with the atoms at rest and no spin. η is that tensor's asymmetry, from 0 to 1, and near 1 the sign of C_Q means little. Q is 2.85783 for ²H, −25.58 for ¹⁷O, 772 for ¹¹⁵In, 107 for ⁷¹Ga and 122 for ⁶⁷Zn, in mb (Pyykkö, Mol. Phys. 116, 1328, 2018), the last good to 8%. The cores are frozen, so their polarisation is left out. The atoms described are any H, any hydroxyl's O, the nearest metal to any H on metal and, where electrons are trapped, the nearby metal or pair of metals whose spheres gain most s electrons in r²SCAN. Beside an H, those must also match the metals that hold the electrons in our DFT code. If that leaves no O or no metal, the most changed one is added, which is that within 4 Å whose 1s level the defect moves most, up or down. In, Ga and Zn count as bonded to O within 2.65, 2.35 and 2.5 Å, and to H within 2.45, 2.2 and 2.25, and H to O within 1.3.", "film's_making": "The film is modelled by 7 cubic, periodic and stoichiometric cells of 177 atoms, with no surface and no hydrogen of their own. A learned potential cooled each from a melt, at 30 K/ps from 1,900 to 700 K, at no pressure. Most compositions were cooled more slowly, but those like this one then tend to crystallise. 1 more of this film's cells was dropped for beginning to crystallise. r²SCAN relaxed the cells to zero pressure, though a cube keeps a shear stress of about 1 GPa, and aged them: it put a vacancy (neutral, and +2) or a proton at each O, or a hydride beside each metal atom, relaxed, undid that and relaxed again, and kept any form that was over 0.04 eV lower with no O–O or metal–metal bond. A wider search can still find lower ones. A sputtered or ALD film isn't made so, and its structure may differ.", "known_errors": "Against PySCF's r²SCAN with all electrons in 11 small molecules, the gradients at In, Ga and Zn were on average 10 to 12% too small with the usual potentials, and 2 to 4% with semicore ones, which free the next s and p shells. With either they were about 4% too small at O, and 3% too large at H. In four cells of amorphous InGaZnO₄, semicore potentials raised In's by 10%, Ga's by 9% and Zn's by 4%. No value here is corrected for that. In five defects' cells with the usual potentials, a cutoff of 600 eV or four k-points moved an element's in r²SCAN by under 1% on average. No larger cell was tried, and no second code has repeated a film.", "lab_check": "Against seven measured couplings of Zn, Ga and O in crystalline oxides and hydroxides, r²SCAN's median miss was 20%, which misses our bar of 15%, LAK's 20% and HSE06's 18%. r²SCAN's were 20 to 26% too small at three Ga, 43% at the one Zn, and up to 17% too large at three O. With semicore potentials, which we tried afterwards, its median miss was 18%. We found none at In or H, or in a film.", "series": "Quadrupole couplings: single H atoms in oxygen vacancies in amorphous In–Ga–Zn oxide (In:Ga:Zn = 10:1:1)", "cell": {"name": "cell 5, site 95", "atoms_with_no_defect": "In60 Ga6 Zn6 O105", "side_Å": 13.35, "film's_density_g/cm³": 6.57}, "charge": "−1", "hydrogen_is": "H on metal", "metals_about_the_vacant_site_in_the_perfect_film": "In3Ga", "atoms_within_4_Å_of_the_defect_or_described_below,_by_their_numbers_in_this_cell,_xyz_in_Å": "the vacant site: -0.09 0.08 -1.37; H 176: 0.00 0.00 0.00; In 25: -1.41 -0.51 -2.42; Ga 60: 0.76 1.06 -2.72; In 58: -0.71 1.72 0.34; In 50: 0.56 -0.93 1.83; O 115: 1.39 1.91 0.73; O 104: -1.54 0.47 1.89; O 72: -0.58 -2.37 0.80; O 82: 2.24 -1.37 0.62; In 4: 0.89 -2.53 -0.82; O 148: -0.74 -2.58 -2.08; O 170: -2.97 -0.41 -0.64; In 31: -2.42 -1.36 1.17; O 91: -2.09 2.34 -1.15; O 171: 2.63 1.19 -2.14; O 102: 2.23 -1.72 -2.17; O 168: 0.39 2.89 -2.58; O 100: 1.19 0.84 -4.51; In 38: 3.36 -0.44 -0.91; O 150: -3.10 0.28 -3.26; O 95: 0.66 -0.02 3.62; Zn 66: 2.84 2.41 -0.53; O 118: -1.34 -1.30 -4.71; O 141: -0.88 3.67 1.03", "about_this_form": ["A wider search in r²SCAN has since found a lower form at this site and charge.", "In r²SCAN this form's highest filled level lies over the conduction edge or within 0.3 eV of it, so in a larger cell the band may take its electrons.", "Its H is bonded as at charge +1, and metals nearby trap the two further electrons. Except in Ga-rich films with no In, such forms nearly always lie over their site's form at +1 in HSE06, even with the Fermi level at the conduction edge."], "nuclei": [{"nucleus": "²H of atom 176", "is": "an H on metal", "neighbours_(and_how_many_O_each_metal_has)": "In at 1.89 Å (4 O), In at 2.13 Å (5 O); nearest O at 2.48 and 2.48 Å", "C_Q_MHz": {"r²SCAN": 0.033, "LAK": 0.035, "HSE06": 0.035}, "η": {"r²SCAN": 0.56, "LAK": 0.57, "HSE06": 0.57}}, {"nucleus": "¹⁷O of atom 104", "is": "the most changed O within 4 Å", "neighbours_(and_how_many_O_each_metal_has)": "In at 2.15 Å (5 O), In at 2.16 Å (5 O), In at 2.16 Å (4 O), In at 2.52 Å (5 O)", "from_the_defect_Å": 2.48, "in_the_perfect_film": "In at 2.18 Å (5 O), In at 2.18 Å (5 O), In at 2.27 Å (6 O), In at 2.31 Å (5 O)", "moved_from_there_Å": 0.32, "in_the_perfect_film_in_r²SCAN": {"C_Q_MHz": 3.09, "η": 0.28}, "C_Q_MHz": {"r²SCAN": 3.24, "LAK": 3.02, "HSE06": 3.45}, "η": {"r²SCAN": 0.55, "LAK": 0.6, "HSE06": 0.5}}, {"nucleus": "¹¹⁵In of atom 58", "is": "the nearest metal to an H on metal", "neighbours": "O at 2.07, 2.12, 2.15 and 2.16 Å; H at 1.89 Å; nearest metal In at 3.30 Å", "from_the_defect_Å": 1.9, "in_the_perfect_film": "O at 2.10, 2.11, 2.14, 2.18 and 2.28 Å; nearest metal Ga at 3.11 Å", "moved_from_there_Å": 0.26, "in_the_perfect_film_in_r²SCAN": {"C_Q_MHz": 213, "η": 0.65}, "C_Q_MHz": {"r²SCAN": -231, "LAK": -230, "HSE06": -241}, "η": {"r²SCAN": 0.94, "LAK": 0.93, "HSE06": 0.94}}, {"nucleus": "¹¹⁵In of atom 25", "is": "a metal with a share of the trapped electrons", "neighbours": "O at 2.05, 2.21, 2.36 and 2.43 Å; nearest metal Ga at 2.70 Å", "from_the_defect_Å": 1.79, "in_the_perfect_film": "O at 2.02, 2.14, 2.20, 2.24, 2.29 and 2.36 Å; nearest metal In at 3.23 Å", "moved_from_there_Å": 0.54, "s_electrons_gained_in_r²SCAN": 0.1, "in_the_perfect_film_in_r²SCAN": {"C_Q_MHz": -312, "η": 0.32}, "C_Q_MHz": {"r²SCAN": -328, "LAK": -332, "HSE06": -350}, "η": {"r²SCAN": 0.89, "LAK": 0.9, "HSE06": 0.87}}, {"nucleus": "⁷¹Ga of atom 60", "is": "a metal with a share of the trapped electrons", "neighbours": "O at 1.85, 1.87 and 1.96 Å; nearest metal In at 2.70 Å", "from_the_defect_Å": 1.87, "in_the_perfect_film": "O at 1.81, 1.85, 1.86 and 1.87 Å; nearest metal In at 3.11 Å", "moved_from_there_Å": 0.25, "s_electrons_gained_in_r²SCAN": 0.09, "in_the_perfect_film_in_r²SCAN": {"C_Q_MHz": -8.8, "η": 0.77}, "C_Q_MHz": {"r²SCAN": 16.7, "LAK": 17.8, "HSE06": 17.3}, "η": {"r²SCAN": 0.82, "LAK": 0.94, "HSE06": 0.84}}], "other_atoms_within_4_Å": {"columns": "the atom (and its neighbours), its distance from the defect in Å, C_Q in MHz in the perfect film in r²SCAN, the same here in r²SCAN, LAK and HSE06, and η here in r²SCAN", "rows": ["In 50 (5 O and 1 H, was 5 O) 2.13 -326 -300 -298 -313 0.25", "O 115 (InGaZn) 2.48 3.66 4.03 3.75 4.22 0.69", "O 72 (In4) 2.57 2.82 -3.48 -3.35 -3.63 0.81", "O 82 (In4) 2.69 3.06 -2.27 -2.08 -2.42 0.95", "In 4 (5 O, was 6 O) 2.80 252 310 308 324 0.30", "O 148 (In4) 2.83 1.50 2.51 2.30 2.65 0.46", "O 170 (In4) 3.00 1.54 2.15 2.02 2.25 0.08", "In 31 (5 O) 3.01 160 -165 -162 -174 0.70", "O 91 (In3) 3.02 5.57 5.83 5.39 6.14 0.15", "O 171 (In2GaZn) 3.03 3.13 3.17 2.99 3.34 0.68", "O 102 (In3) 3.05 4.29 4.37 4.06 4.63 0.67", "O 168 (In2Ga) 3.09 -2.93 3.49 3.04 3.79 0.76", "O 100 (In2Ga) 3.47 5.05 3.90 3.47 4.17 0.51", "In 38 (5 O) 3.51 -157 -146 -143 -156 0.76", "O 150 (In3) 3.56 5.03 5.50 5.07 5.77 0.31", "O 95 (In2Ga) 3.68 5.14 5.44 4.97 5.72 0.36", "Zn 66 (5 O) 3.76 14.2 11.8 12.2 11.9 0.67", "O 118 (In4) 3.83 3.44 3.59 3.41 3.78 0.74", "O 141 (In3) 3.91 5.39 5.31 4.89 5.57 0.40"]}, "run_times": ["r²SCAN ground state, with core levels and field gradients, in VASP, 2 runs (177 atoms): 595 to 831 s each on 16 vCPUs (AMD EPYC, Intel Xeon).", "LAK ground state, with core levels and field gradients, in VASP (177 atoms): 963 s on 16 vCPUs (AMD EPYC).", "HSE06 ground state, with core levels and field gradients, in VASP (177 atoms): 3,816 s on 16 vCPUs (Intel Xeon)."]}